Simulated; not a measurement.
{"formula": "SrNi3P3", "space_group": "Pm-3n", "property": "Bader charges", "method": {"name": "r²SCAN, with Bader's analysis of the density", "program": "our DFT code", "known_error": "In our tests on over 100 crystals, our DFT code's and VASP's mean charges of an element differed by 0.01 e in the median, and by about 0.3 e at most, in perchlorates, where our DFT code's match a calculation with all the electrons."}, "notes": ["A Bader charge is not an oxidation state: in a salt it's usually smaller, and in an alloy it also counts how the atoms share the space.", "Our own script averages the atoms' charges, and gives any maximum of the density on a bond between two like atoms of a non-metal or metalloid to those atoms.", "Electrons between the atoms, as in an electride, count as an atom's unless the density has a maximum there."], "structure": {"cell": {"a": 6.171}, "sites": [["Sr", "2a", 0, 0, 0], ["Ni", "6c", 0.25, 0, 0.5], ["P", "6d", 0.25, 0.5, 0]], "relaxed_in": "r²SCAN", "starting_structure": "a calculated one from the Alexandria database"}, "values": {"mean_charges_e": {"Sr": 1.5, "Ni": 0.0, "P": -0.5}, "mean_basin_volumes_Å3": {"Sr": 18.6, "Ni": 13.5, "P": 19.4}}, "ground_state": {"method": "r²SCAN", "program": "our DFT code", "energy_above_hull_meV_per_atom": 97, "magnetic_order": "none"}, "run_times": {"this_property": ["Our DFT code, r²SCAN single point with Bader charges (14 atoms, 500 k-points): 26 s on 4 vCPUs (Intel Xeon)."]}}